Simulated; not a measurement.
{"formula": "Sr3Ge2B6O16", "space_group": "P-1", "property": "surface energy and band edges", "of": {"face": "(0 1 0)", "termination": "Sr, with O at 0.13 Å beneath it as cut"}, "method": {"name": "r²SCAN on a slab, with HSE06 for the band edges that are marked so", "program": "dft", "known_error": "In our tests on ten faces, ionisation energies were on average 0.4 eV off in HSE06 and 0.8 in r²SCAN, and up to 1.1 and 1.7 too low (MgO), and seven faces' affinities 0.3 and 0.4 eV off on average, and up to 0.9 and 1.2; the surface energy is untested."}, "notes": ["The band edges are the crystal's own, and leave out the face's states in the gap.", "The cut breaks 19.3 Sr–O (2.56 to 3.09 Å) bonds per nm², for the two new faces together.", "The slab is bare and stoichiometric. A learned potential (PET-OMat) chose its cut and starting positions, from which r²SCAN relaxed it, with its middle held. A reconstruction may have been missed.", "The remaining notes are on the crystal's structure and ground state.", "The gap in r²SCAN is typically 20 to 30% too narrow, by our tests."], "caution": "Some of these results are doubtful; see the notes after them.", "structure": {"cell": {"a": 5.005, "b": 7.343, "c": 8.483, "alpha": 76.49, "beta": 77.2, "gamma": 89.74}, "sites": [["Sr", "1a", 0, 0, 0], ["Sr", "2i", 0.0967, 0.593, 0.7575], ["Ge", "2i", 0.2991, 0.1856, 0.553], ["B", "2i", 0.2707, 0.7422, 0.3042], ["B", "2i", 0.46, 0.3117, 0.9606], ["B", "2i", 0.4611, 0.0903, 0.2409], ["O", "2i", 0.0293, 0.3074, 0.6406], ["O", "2i", 0.1869, 0.3216, 0.9883], ["O", "2i", 0.266, 0.1827, 0.3535], ["O", "2i", 0.2935, 0.9639, 0.6885], ["O", "2i", 0.3312, 0.9347, 0.2043], ["O", "2i", 0.3748, 0.6112, 0.1974], ["O", "2i", 0.3871, 0.704, 0.454], ["O", "2i", 0.409, 0.7719, 0.9147]], "relaxed_in": "r²SCAN", "starting_structure": "a measured one from the Crystallography Open Database", "slab": {"atoms": 81, "thickness_A": 21.4, "surface_cell": {"a": 5.0, "b": 8.48, "gamma": 102.8}}}, "values": {"surface_energy_J_per_m2": 0.82, "ionisation_energy_eV": 5.93, "electron_affinity_eV": 0.56, "ionisation_energy_hse06_eV": 6.79, "electron_affinity_hse06_eV": 0.18, "gap_at_face_eV": 4.31, "filled_surface_states_above_valence_top_eV": 0.57, "empty_surface_states_below_conduction_bottom_eV": 0.49, "tensile_surface_stress_averaged_over_directions_N_per_m": -0.9, "outer_atoms_move_out_from_slab_middle_A": {"Sr": -0.39}}, "ground_state": {"method": "r²SCAN", "program": "dft", "energy_above_hull_meV_per_atom": 0, "magnetic_order": "none"}, "notes_on_the_results": {"notes": ["The lowest of the face's empty states lies only 1.05 eV under the vacuum level, and so may reach well outside the face."]}, "run_times": {"this_property": ["The learned potential PET-OMat, first guess at the structure, which DFT may not use (27 atoms): 12 s on 4 vCPUs (Intel Xeon).", "The learned potential PET-OMat, screening and relaxations of candidate slabs, 4 runs: from 2.8 min (at most 128 atoms, 1 face) to 9.1 min (at most 128 atoms, 13 faces) on 16 vCPUs (Intel Xeon), summing to 21 min.", "r²SCAN relaxation in a fixed cell, 6 runs (cell with vacuum): from 21 s (54 atoms, 8 k-points, 6 steps) to 57 s (81 atoms, 12 k-points, 8 steps) on 16 vCPUs (AMD EPYC), summing to 4.3 min.", "r²SCAN single point, 11 runs: from 7 s (27 atoms, 48 k-points) to 35 s (81 atoms, 12 k-points, cell with vacuum) on 16 vCPUs (AMD EPYC), summing to 3.5 min.", "r²SCAN single point (27 atoms, 36 k-points): 15 s on 4 vCPUs (AMD EPYC).", "r²SCAN single point with band energies, 3 runs (81 atoms, 12 k-points, cell with vacuum): from 64 s (bands at 22 k-points) to 92 s (bands at 29 k-points) on 16 vCPUs (AMD EPYC), summing to 3.8 min.", "r²SCAN single point with band energies, 2 runs (27 atoms, 24 k-points, bands at 1 k-point): 10 to 14 s each on 4 vCPUs (AMD EPYC).", "HSE06 single point with band energies (27 atoms, 24 k-points, bands at 1 k-point): 32 s on 16 vCPUs (AMD EPYC).", "HSE06 single point, 3 runs (54 atoms, 6 k-points, cell with vacuum): 8.9 to 15 min each on 16 vCPUs (AMD EPYC), summing to 36 min.", "Together these used 19 vCPU-hours.", "These runs were for 3 cuts of its faces together."]}}